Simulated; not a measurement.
{"formula": "C18H8N2", "space_group": "P2_1/c", "property": "band gap", "method": {"name": "HSE06, without phonons or spin–orbit coupling, but for the values that name the coupling", "program": "dft", "known_error": ""}, "notes": ["Coordinates of k are in the reciprocal axes of the conventional cell."], "values": {"band_gap_eV": 2.67, "gap_type": "direct", "valence_top_at": "zone-boundary point k = (0, 0.5, 0.5)", "conduction_bottom_at": "zone-boundary point k = (0, 0.5, 0.5)", "least_direct_gap_eV": 2.67, "band_gap_with_spin_orbit_eV": 2.67}, "structure": {"cell": {"a": 3.708, "b": 17.658, "c": 9.701, "beta": 101.58}, "sites": [["C", "4e", 0.0044, 0.0985, 0.1278], ["C", "4e", 0.0685, 0.7496, 0.3308], ["C", "4e", 0.0905, 0.0165, 0.5582], ["C", "4e", 0.1742, 0.1352, 0.2497], ["C", "4e", 0.2148, 0.6412, 0.4792], ["C", "4e", 0.2504, 0.7192, 0.4574], ["C", "4e", 0.2596, 0.0463, 0.6669], ["C", "4e", 0.3989, 0.607, 0.6046], ["C", "4e", 0.4382, 0.0778, 0.7861], ["H", "4e", 0.0402, 0.0382, 0.1155], ["H", "4e", 0.0931, 0.6904, 0.8101], ["H", "4e", 0.3472, 0.1036, 0.3339], ["H", "4e", 0.4223, 0.7534, 0.5376], ["N", "4e", 0.1406, 0.2093, 0.2717]], "relaxed_in": "r²SCAN+rVV10", "starting_structure": "a measured one from the Crystallography Open Database"}, "ground_state": {"method": "r²SCAN+rVV10", "program": "dft", "energy_above_hull_meV_per_atom": 477, "band_gap_eV": 2.09, "magnetic_order": "none"}, "notes_on_the_results": {"notes": ["The valence bands are as high at a point near k = (0.12, 0, 0.26), to within 0.01 eV.", "Spin–orbit coupling doesn't change the gap in r²SCAN on this structure, and so is taken not to change HSE06's."]}, "run_times": {"this_property": ["HSE06 single point with band energies (56 atoms, 20 k-points, bands at 8 k-points): 51 s on 32 vCPUs (Intel Xeon).", "r²SCAN single point, 2 runs (56 atoms): 10 s (16 k-points) and 22 s (80 k-points) on 16 vCPUs (Intel Xeon).", "r²SCAN single point with band energies, 3 runs (56 atoms, 16 k-points): from 10 s (bands at 47 k-points) to 29 s (bands at 31 k-points) on 16 vCPUs, summing to 66 s.", "r²SCAN+SOC single point with band energies (56 atoms, 16 k-points, with a search for the band edges over many further k-points): 29 s on 16 vCPUs (Intel Xeon).", "Together these used 61 vCPU-minutes.", "Of these, the runs added for a study of the band edges with spin–orbit coupling (methods run: r²SCAN, r²SCAN+SOC) used 34 vCPU-minutes.", "A calculation may also rest on runs that weren't added for it."]}}